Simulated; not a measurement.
{"property": "core-level binding energies and their shifts (XPS)", "surface": "amorphous Si₂N₂O with 1.7 NH₂, 3.4 OH and 3.4 NH per nm²", "species": "butanal (butanal), adsorbed whole. Its O is bonded to 1 Si of the surface; 1 of its C is bonded to 1 N of the surface. It accepts 1 hydrogen bond.", "structure_from": "r²SCAN+rVV10 in our DFT code relaxed it, after a search with a learned potential. It's the lowest structure found in which the adsorbate stays whole, and its reactions, which may lead lower, weren't searched for. In that functional it lies at -1.34 eV from the clean slab and the free adsorbate.", "series": ["Core levels after adsorption of aldehydes and ketones on amorphous Si₂N₂O with 1.7 NH₂, 3.4 OH and 3.4 NH per nm², changing the groups on the carbonyl"], "slab": "The slab was cut from a glass that learned NEP potentials quenched from the melt, and that r²SCAN+rVV10 relaxed to zero stress. Its lower part is held, and the cut bonds there are capped with H. The learned PET-MAD-S 1.6 annealed both the glass and the slab's top, and r²SCAN+rVV10 then chose among several forms. Here its cell has 38 N, 19 O, 35 Si, 32 H and 4 C in all, on 1.18 nm², which makes 0.85 of the added species per nm². This is one patch of 1.2 nm² of one glass, whose sites differ from each other and from other patches'. Its top has tetrahedra that share an edge, which may be unusually reactive. The clean face is metastable, as a rearranged form of a slab of 115 atoms lies about 2.6 eV lower in r²SCAN+rVV10.", "definition": "A binding energy is the energy that takes one electron out of that atom's core shell, with the other electrons relaxed and the nuclei held, as in the main line of an X-ray photoelectron spectrum (XPS). It counts from the clean face's vacuum level, with the substrate's own lines held where they are on the clean face, as spectra are aligned in practice. A measured spectrum counts from the sample's Fermi level, and so lies several eV lower, so it's the distances between the lines here, the substrate's included, that compare with one. A shift is this line less the other, so that a positive one is a higher binding energy. Its initial-state part is the change in the depth of the shell's Kohn–Sham level without a hole, and its final-state part is the rest, which is negative where the hole is better screened. Satellites, multiplets and vibrations are left out.", "method": "Plane-wave PAW DFT in VASP 6.6.1, in r²SCAN, HSE06 and PBEsol, all on that one structure, with a cutoff of 450 eV, real-space projectors, Gaussian smearing of 0.05 eV, the Γ point, and the Coulomb kernel cut off across the vacuum. The PAW files are N_GW, O, Si_GW, H and C. Each energy is the difference of two self-consistent total energies, with and without the hole (ΔSCF). The hole is spherical and has no spin, and the rest of the core is frozen. The runs have no spin. The electron leaves the slab. Our own classical correction turns the thin slab, with a hole in every cell, into a thick solid with one hole. It treats the hole as a charge in a layered dielectric (after Komsa and Pasquarello, Phys. Rev. Lett. 110, 095505, 2013), whose permittivity is the slab's own answer to a field in r²SCAN. With a hole the bands' fillings are held, with few or no empty bands, so VASP's warnings of too few bands and of their order are expected. The energy is minimised until a step gains under 3 meV, or for at most 16 steps (twice, if those still gain over 30), in PBEsol from the ground state's orbitals, and then in each other functional from the last one's. That aims at the state which grows out of the ground state, though where the hole pulls an empty level down, electrons can drift into it. Charges are Bader's, from critic2, and count the hole's own. They're only a rough guide to a shift, since a hole makes its atom's basin swell, and the border between two atoms of one element moves easily. So a species' gain of Bader electrons overstates what the hole draws from the slab, most of all where its atom is bonded to the surface. A bond here is a distance within about 0.4 Å of the sum of two covalent radii.", "scale": "The calculation gives only differences, so each functional is made to match one measured line of each element, which no shift depends on: O 1s at 539.9 eV in H2O gas (as given by Ozaki et al., 2016); C 1s at 290.84 eV in CH4 gas (as given by Wang and Chong, 2025); Si 2p3/2 at 107.1 eV in SiH4 gas (our estimate from the 107.3 eV that Ozaki et al., 2016 give for Si 2p, which we take for the doublet's centre); N 1s at 405.52 eV in NH3 gas (as given by Jana and Herbert, 2023).", "known_errors": "Our lab check was on OH, water and small molecules on oxides, half of them on TiO₂. r²SCAN missed 14 measured shifts between two lines of one element in one sample by 0.30 eV on average, or 11% of their mean size (HSE06 by 0.31 eV and PBEsol by 0.29 eV), and by 1.1 at most, and had the right sign in 14 of the 14 of 0.2 eV or more. It missed 4 distances between lines of unlike elements by 0.34 eV on average, or 0.16% (HSE06 by 0.26 eV and PBEsol by 0.53 eV), and by 0.5 at most. That met our own marks. It had no case like this one, with such a species on this sort of substrate, so these values' errors may be larger. On the molecules by which we chose the PAW files, r²SCAN's shifts differed on average from those of all-electron PySCF, whose whole core relaxes, by 0.03 eV for O (2%; 8 molecules; 0.05 eV in the final-state part alone), 0.05 eV for C (1%; 10 molecules; 0.03 eV in the final-state part alone), 0.18 eV for Si (7%; 6 molecules; 0.11 eV in the final-state part alone) and 0.04 eV for N (1%; 8 molecules; 0.02 eV in the final-state part alone). In tests on a few insulators and semiconductors, a line moved by 0.03 eV on average and 0.16 at most with the holes twice as far apart, at the same coverage (21 holes, in PBEsol); by 0.03 eV on average and 0.10 at most with a thicker slab (9 holes, in PBEsol); by 0.01 eV on average and 0.08 at most with a finer k-mesh (15 holes, in PBEsol); by 0.03 eV on average and 0.13 at most with a cutoff of 600 eV and exact projectors (9 holes, in r²SCAN). Between our thin slabs of one compound, the distance of the substrate's own lines from each other varies by up to about 0.4 eV (0.7 in SrTiO₃). No shift of a surface species from a free molecule was checked against measurements, and such a one also has the error of the face's vacuum level. The lines are for this coverage, and include the field of the species in the other cells. In three PBEsol tests outside metals, a quarter of the coverage moved a line by 0.14 to 0.37 eV, or 14 to 27% of the species' change to the vacuum level. A line also depends on its structure: bonds 0.02 Å shorter moved one molecule's Hf 4f by 0.22 eV.", "substrate": {"about": "Its own lines are of a hole on one atom near the clean slab's middle, which is only 5 Å under its outermost atoms, moved by their initial-state shifts to the mean of that element's atoms there.", "binding_energy_eV": {"Si 2p3/2": {"r²SCAN": 106.66, "HSE06": 106.7, "PBEsol": 106.46}, "N 1s": {"r²SCAN": 402.2, "HSE06": 402.26, "PBEsol": 402.29}, "O 1s": {"r²SCAN": 536.35, "HSE06": 536.32, "PBEsol": 536.35}}, "standard_deviation_of_those_atoms'_levels_in_r²SCAN_eV": {"Si": 0.25, "N": 0.28, "O": 0.31}, "electronic_permittivity_in_the_slab's_middle_in_r²SCAN": 3.3, "change_of_the_vacuum_level_from_the_clean_face's_in_r²SCAN_eV": -0.31}, "lines": [{"line": "O 1s", "atom": "O1", "which_is": "O in butanal, bonded to C, and to Si of the surface", "atoms_like_it_with_itself": 1, "bond_lengths_ang": {"C": [1.42], "surface Si": [1.7]}, "hydrogen_bonds": ["accepted from O, 1.94 Å from the H"], "height_over_the_clean_face's_outermost_heavy_atom_ang": -0.4, "binding_energy_eV": {"r²SCAN": 536.93, "HSE06": 536.93, "PBEsol": 536.97}, "shifts": [{"from": "the substrate's own line", "eV": {"r²SCAN": 0.58, "HSE06": 0.61, "PBEsol": 0.63}, "initial-state_part_in_r²SCAN_eV": 0.37, "final-state_part_in_r²SCAN_eV": 0.21}, {"from": "free butanal's O bonded to C", "eV": {"r²SCAN": -1.27, "HSE06": -1.27, "PBEsol": -1.32}, "initial-state_part_in_r²SCAN_eV": 0.26, "final-state_part_in_r²SCAN_eV": -1.53}], "in_r²SCAN": {"bader_charge_without_and_with_the_hole_e": [-1.36], "species'_gain_of_bader_electrons_with_the_hole": 0.27, "correction_for_the_hole's_images_already_included_eV": 2.76}}, {"line": "C 1s", "atom": "C2", "which_is": "C in butanal, bonded to H, O and C, and to N of the surface", "atoms_like_it_with_itself": 1, "bond_lengths_ang": {"H": [1.1], "O": [1.42], "C": [1.51], "surface N": [1.47]}, "height_over_the_clean_face's_outermost_heavy_atom_ang": 0.3, "binding_energy_eV": {"r²SCAN": 292.49, "HSE06": 292.57, "PBEsol": 292.42}, "shifts": [{"from": "free butanal's C bonded to H, O and C", "eV": {"r²SCAN": -1.17, "HSE06": -1.22, "PBEsol": -1.17}, "initial-state_part_in_r²SCAN_eV": 0.43, "final-state_part_in_r²SCAN_eV": -1.6}], "in_r²SCAN": {"bader_charge_without_and_with_the_hole_e": [0.86, -0.26], "species'_gain_of_bader_electrons_with_the_hole": 0.64, "correction_for_the_hole's_images_already_included_eV": 2.87}}, {"line": "C 1s", "atom": "C3", "which_is": "C in butanal, bonded to 2 H and 2 C", "atoms_like_it_with_itself": 2, "bond_lengths_ang": {"H": [1.09, 1.1], "C": [1.52, 1.52]}, "height_over_the_clean_face's_outermost_heavy_atom_ang": 1.8, "binding_energy_eV": {"r²SCAN": 290.08, "HSE06": 290.11, "PBEsol": 290.08}, "shifts": [{"from": "free butanal's C bonded to 2 H and 2 C (the one at 290.87 eV in r²SCAN, 1.52 and 1.52 Å from its heavy neighbours)", "eV": {"HSE06": -0.78, "PBEsol": -0.86}, "initial-state_part_in_r²SCAN_eV": 0.14, "final-state_part_in_r²SCAN_eV": -0.93}], "in_r²SCAN": {"bader_charge_without_and_with_the_hole_e": [0.08, -1.06], "species'_gain_of_bader_electrons_with_the_hole": 0.14, "range_of_the_like_atoms'_initial-state_shifts_from_this_one_eV": [0.0, 0.05], "correction_for_the_hole's_images_already_included_eV": 3.12}}, {"line": "C 1s", "atom": "C4", "which_is": "C in butanal, bonded to 3 H and C", "atoms_like_it_with_itself": 1, "bond_lengths_ang": {"H": [1.09, 1.09, 1.09], "C": [1.52]}, "height_over_the_clean_face's_outermost_heavy_atom_ang": 2.3, "binding_energy_eV": {"r²SCAN": 289.93, "HSE06": 289.95, "PBEsol": 289.89}, "shifts": [{"from": "free butanal's C bonded to 3 H and C", "eV": {"r²SCAN": -0.86, "HSE06": -0.85, "PBEsol": -0.92}, "initial-state_part_in_r²SCAN_eV": -0.05, "final-state_part_in_r²SCAN_eV": -0.81}], "in_r²SCAN": {"bader_charge_without_and_with_the_hole_e": [0.03, -1.07], "species'_gain_of_bader_electrons_with_the_hole": 0.11, "correction_for_the_hole's_images_already_included_eV": 3.2}}, {"line": "Si 2p3/2", "atom": "Si5", "which_is": "surface Si bonded to O and 3 N, and to O of the species", "atoms_like_it_with_itself": 1, "bond_lengths_ang": {"O": [1.65], "N": [1.8, 1.83, 2.09], "species O": [1.7]}, "height_over_the_clean_face's_outermost_heavy_atom_ang": -2.0, "binding_energy_eV": {"r²SCAN": 107.3, "HSE06": 107.36, "PBEsol": 107.05}, "shifts": [{"from": "the substrate's own line", "eV": {"r²SCAN": 0.64, "HSE06": 0.66, "PBEsol": 0.59}, "initial-state_part_in_r²SCAN_eV": 0.72, "final-state_part_in_r²SCAN_eV": -0.08}], "in_r²SCAN": {"bader_charge_without_and_with_the_hole_e": [3.13, 3.07], "correction_for_the_hole's_images_already_included_eV": 2.6}}, {"line": "N 1s", "atom": "N6", "which_is": "surface N bonded to 2 H and Si, and to C of the species", "atoms_like_it_with_itself": 1, "bond_lengths_ang": {"H": [1.02, 1.02], "Si": [2.09], "species C": [1.47]}, "hydrogen_bonds": ["donated to N, 2.35 Å from the H", "donated to N, 2.11 Å from the H"], "height_over_the_clean_face's_outermost_heavy_atom_ang": -0.7, "binding_energy_eV": {"r²SCAN": 404.77, "HSE06": 404.85, "PBEsol": 404.72}, "shifts": [{"from": "the substrate's own line", "eV": {"r²SCAN": 2.57, "HSE06": 2.59, "PBEsol": 2.43}, "initial-state_part_in_r²SCAN_eV": 1.92, "final-state_part_in_r²SCAN_eV": 0.65}], "in_r²SCAN": {"bader_charge_without_and_with_the_hole_e": [-1.35, -1.32], "correction_for_the_hole's_images_already_included_eV": 2.76}}], "agreement_of_the_functionals": {"shifts_whose_sign_they_agree_on": 7, "shifts_whose_sign_they_disagree_on": 0, "their_mean_span": "0.07 eV, or 7% of the shifts' mean size"}, "clean_face's_top_atoms'_binding_energies_in_r²SCAN_eV": ["O bonded to H and Si, 1.0 Å deep: 537.09", "O bonded to H and Si, 0.4 Å deep: 537.96", "N bonded to H and 2 Si, 1.9 Å deep: 402.54", "N bonded to H and 2 Si, 1.5 Å deep: 403.23", "Si bonded to O and 3 N, 3.4 Å deep: 106.54", "Si bonded to O and 3 N, 2.1 Å deep: 107.15", "N bonded to 2 H and Si, 0.0 Å deep: 403.89", "Si bonded to 4 N, 2.6 Å deep: 106.60", "Si bonded to 4 N, 3.4 Å deep: 106.84", "Si bonded to 3 O and N, 1.8 Å deep: 107.29", "N bonded to 3 Si, 2.8 Å deep: 402.23", "O bonded to 2 Si, 2.8 Å deep: 536.64"], "structure": {"about": "In Å, with z along the outward normal. The atoms with lines are numbered, and the rest of the species and the slab's nearest atoms follow.", "cell_ang": [[10.922, 0.0, 0.0], [0.068, 10.791, 0.0], [0.0, 0.0, 25.0]], "atoms": ["O1 0.00 0.00 0.00", "C2 0.85 -0.83 0.78", "C3 1.72 1.03 2.26", "C4 2.96 1.79 2.71", "Si5 -0.01 -0.75 -1.52", "N6 1.17 -1.87 -0.21", "C 2.06 -0.08 1.28", "H 2.71 2.57 3.42", "H 3.44 2.26 1.85", "H 3.68 1.12 3.18", "H 1.20 0.60 3.13", "H 1.01 1.72 1.79", "H 2.75 -0.80 1.75", "H 2.58 0.34 0.41", "H 0.28 -1.27 1.61", "H 0.80 -2.78 0.03", "H 2.17 -1.92 -0.40", "O -1.08 -2.01 -1.70", "N 1.25 -0.65 -2.79", "N -0.89 0.63 -2.35", "H -0.07 1.93 -0.16", "Si 0.25 0.57 -3.57", "O 3.68 2.65 -0.72", "H -1.73 -2.98 1.07", "N 3.86 -1.30 -1.50", "O -0.38 2.72 -0.63", "H 5.42 1.10 0.14", "H 3.78 -2.30 -1.37", "N -1.36 -3.64 0.41", "H 2.99 3.21 -1.11", "Si -1.73 -3.43 -1.26", "Si -1.29 2.27 -1.92", "N 5.52 0.86 -0.84", "Si 3.01 -0.75 -2.91", "Si 4.56 1.85 -1.85", "O 2.71 -4.95 0.01", "O 3.17 -3.72 -2.35", "Si 5.48 -0.80 -1.17", "H 1.81 -5.31 -0.02"]}, "run_times": ["the ground state of a slab in VASP, in PBEsol and then r²SCAN and then HSE06, with its answer to a field (128 atoms): 736 s on 16 vCPUs (Intel Xeon).", "a core hole of a slab in VASP, in PBEsol and then r²SCAN and then HSE06, 6 runs (128 atoms): 373 to 794 s each on 16 vCPUs (AMD EPYC, Intel Xeon)."]}